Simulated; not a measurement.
{"formula": "Y3Sc", "space_group": "P-6m2", "property": "optical response and colour of a metal", "method": {"name": "r²SCAN", "program": "dft", "known_error": "In our tests on 21 metals, its reflectance near 633 nm missed the measured one by 4 percentage points in the median, but by 19 to 28 in copper, TiN and AuAl₂, and in an earlier test by 38 in VN."}, "notes": ["The spectrum is that of independent particles, without local fields or spin–orbit coupling. The free electrons' damping isn't calculated, but taken as 0.1 eV. The transitions between bands are smeared by 0.1 eV, and their lifetimes, which would smooth peaks and dips, are left out.", "A reflectance is a flat surface's at normal incidence, and the colour is that of its mirror reflection in daylight. They and ε are means over polarisations. The film is free-standing and has that mean ε, and the sunlight is AM1.5G. The sphere is far smaller than the wavelength, and a value for a range is a mean over photon energy. The dip is the lowest clear local minimum from 390 to 750 nm, and its place is only rough.", "These are the figures of the magnetic order that is given, and can change much with that order. The plasma energy and colour can be far off if the moments are false.", "The lowest plasmon is taken as the first energy at which ε₁ rises through zero with an ε₂ under 2, or under 5 if that zero is sharp. The strongest peak of energy loss can lie far higher. Over 8 eV ε₁ often grazes zero, so the plasmon can be many eV wide, and another zero could have counted. Its energy hasn't been tested against measurement.", "The remaining notes are on the crystal's structure and ground state.", "r²SCAN can give a metal moments that are too large, or that the real one lacks, and can choose the wrong order."], "caution": "The crystal's structure or ground state is in some doubt; see the notes after the results.", "structure": {"cell": {"a": 3.564, "c": 11.467}, "sites": [["Y", "1a", 0, 0, 0], ["Y", "2h", "1/3", "2/3", 0.2598], ["Sc", "1b", 0, 0, 0.5]], "relaxed_in": "r²SCAN", "starting_structure": "a calculated one from the Alexandria database"}, "values": {"unscreened_plasma_energy_of_free_electrons_eV": 2.64, "least_unscreened_plasma_energy_over_polarisations_eV": 2.58, "polarisation_of_plasmon_and_onset": "none, as they are those of the mean ε", "lowest_plasmon_eV": 12.0, "interband_onset_eV": null, "reflectance_percent": {"450 nm": 54, "550 nm": 55, "633 nm": 54, "650 nm": 53}, "permittivity_at_633_nm": {"ε1": 0.08, "ε2": 20}, "dip_in_reflectance": {"wavelength_nm": 670, "reflectance_percent": 52}, "interband_ε2": {"0.5 eV": 28, "0.75 eV": 29, "1 eV": 28, "1.25 eV": 24, "1.5 eV": 22, "2 eV": 20, "3 eV": 9.8, "5 eV": 4.0}, "colour_CIELAB": {"L*": 79, "a*": 0, "b*": 0, "C*": 0}, "sunlight_absorbed_by_an_opaque_piece_percent": 45, "daylight_through_a_10_nm_film_percent": 26, "width_of_hyperbolic_range_eV": 0.0, "absorption_of_a_small_sphere_in_water_um2_per_um3": {"400 to 700 nm": 19, "700 to 1350 nm": 5.8}, "mean_interband_ε2_from_800_to_2500_nm": 26}, "ground_state": {"method": "r²SCAN", "program": "dft", "energy_above_hull_meV_per_atom": 40, "magnetic_order": "ferromagnetic", "kind_of_order_is_decided_in_this_method": false}, "notes_on_the_results": {"notes": ["The free electrons' plasma energy is 2.64 eV (2.7 across c and 2.6 along c). The mean ε₁ first rises through zero at 0.53 eV, but with an ε₂ of 33 that is too damped to count as a plasmon. The lowest zero that is sharp, or has little loss, is the plasmon at 12.00 eV.", "The mean ε₂ of the transitions between bands is already over 1 at 0.3 eV, the lowest energy that is looked at, so no onset is given. A clear window, in which it stays under 1 just above the plasmon, is looked for only where the plasmon lies under 5 eV.", "At 633 nm, by axis, ε is 0.62 + 22i across c and −1.0 + 18i along c.", "Between 0.5 and 5 eV, a small sphere of it in water absorbs with its most prominent peak at 4.56 eV, where its cross-section for each volume is 104 μm² per μm³ and ε is −1.5 + 3.2i for the polarisation that absorbs most. The sphere's plasmon needs ε₁ near −3.5 and a small ε₂.", "From 1.36 eV to 1.98 eV, ε₁ is negative for one polarisation and positive for another, and that is the widest of several such stretches. But to count as hyperbolic it has to be larger in size than ε₂ in both, and no such range is 0.05 eV wide. Within that stretch it comes nearest at 1.49 eV, where ε is 3.8 + 21i across c and −4.5 + 25i along c.", "The remaining notes are on the crystal's structure and ground state.", "Another structure of this formula, one built by analogy with a form of Ho₃Sc, in space group P6_3/mmc, lies 18 meV per atom below the crystal.", "The magnetic order is undecided, since the lowest states are too close to rank with confidence."]}, "run_times": {"this_property": ["r²SCAN single point with independent-particle optics (4 atoms, 2,166 k-points, 81 bands, k·p interpolation between the k-points, spin-polarised): 5.8 min on 4 vCPUs (Intel Xeon)."]}}